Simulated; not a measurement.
{"formula": "Ni3RhPt3", "space_group": "R-3", "property": "relaxed structure and formation energy", "method": {"name": "r²SCAN", "program": "dft", "known_error": "On magnetic metals in our tests, it missed measured formation enthalpies by 0.08 eV per atom and volumes by 2% on average. Its competing phases and elements may have used any of our builds. Put on one zero, their energies agreed within 0.13 meV per atom in nine of ten, but about one magnetic run in fifty ended in another state."}, "notes": ["A learned potential took the relaxation's first steps, and DFT finished it. No distortion of lower symmetry was looked for, except any that an order of spins or orbitals brings, so the crystal may be unstable against one.", "The values with spin–orbit coupling rest on a further run, with no atom moved and the spins started along c. All the others leave it out.", "The hull is built from a list of measured and predicted phases of these elements, in the same method. Most of those were relaxed by a learned potential and then loosely by DFT, which in a few left the potential's cell as it was.", "In our tests the cohesive energies of 22 transition metals missed by 0.4 eV per atom on average, and a compound carries its elements' errors in proportion.", "The states at the Fermi level are averaged over about 0.1 eV.", "The formation energy is relative to ferromagnetic fcc Ni, fcc Rh and fcc Pt.", "Our list of phases has no other structure of this formula, so none was compared.", "The magnetic orders were compared without spin–orbit coupling, which is strong on Rh, and can change which is lowest.", "r²SCAN can give a metal moments that are too large, or that the real one lacks, and can choose the wrong order."], "values": {"formation_energy_eV_per_atom": -0.06, "energy_above_hull_meV_per_atom": 53, "cohesive_energy_eV_per_atom": 5.27, "band_gap_eV": 0.0, "states_at_fermi_level_per_eV_per_atom": 0.94, "unenhanced_sommerfeld_coefficient_mJ_per_K2_per_mol_of_atoms": 2.22, "density_g_per_cm3": 15.4, "volume_Å3_per_atom": 13.31, "magnetic_order": "ferromagnetic", "kind_of_order_is_decided_in_this_method": true, "net_moment_μB_per_formula_unit": 4.89, "formation_energy_with_spin_orbit_eV_per_atom": -0.055, "band_gap_with_spin_orbit_eV": 0.0, "states_at_fermi_level_with_spin_orbit_per_eV_per_atom": 1.01, "dimensions_of_bonding": 3, "is_polar": false, "nearest_neighbours_Å": {"Ni–Pt": 2.57, "Ni–Rh": 2.58}, "neighbours": {"Ni": "5 Pt at 2.57 to 2.77 Å, 5 Ni (2 at 2.58, 2 at 2.60 and 1 at 2.73 Å) and 2 Rh at 2.58 and 2.71 Å [cuboctahedron]", "Rh": "6 Ni (3 at 2.58 and 3 at 2.71 Å) and 6 Pt (3 at 2.63 and 3 at 2.76 Å) [cuboctahedron]", "Pt": "5 Ni at 2.57 to 2.77 Å, 2 Rh at 2.63 and 2.76 Å and 5 Pt (1 at 2.68, 2 at 2.72 and 2 at 2.79 Å) [cuboctahedron]"}, "lowest_mixture_of_other_formulas": [{"formula": "NiPt", "space_group": "P4/mmm", "share_of_atoms": 0.857, "formation_energy_eV_per_atom": -0.132, "structure_is_from": "the Materials Project"}, {"formula": "Rh", "share_of_atoms": 0.143}], "energy_above_that_mixture_meV_per_atom": 53}, "structure": {"cell": {"a": 7.04, "c": 13.022}, "sites": [["Ni", "18f", 0.0445, 0.2306, 0.4182], ["Rh", "6c", 0, 0, 0.2562], ["Pt", "18f", 0.0386, 0.2459, 0.916]], "relaxed_in": "r²SCAN", "before_relaxation": {"source": "a calculated one from the Alexandria database", "space_group": "R-3", "cell": {"a": 7.096, "c": 13.136}, "sites": [["Ni", "18f", 0.0467, 0.2316, 0.4179], ["Rh", "6c", 0, 0, 0.2572], ["Pt", "18f", 0.0389, 0.2443, 0.9155]]}}, "run_times": {"relaxation_and_ground_state": ["The learned potential PET-OMat, first guess at the structure, which DFT may not use (14 atoms): 10 s on 4 vCPUs (AMD EPYC).", "r²SCAN single point (14 atoms, 50 k-points, spin-polarised): 21 s on 4 vCPUs (Intel Xeon).", "r²SCAN single point, 21 runs: from 10 s (14 atoms, 7×7×7 k-mesh, light settings) to 2.5 min (28 atoms, 200 k-points, spin-polarised, light settings) on 16 vCPUs, summing to 15 min.", "r²SCAN relaxation, 2 runs (spin-polarised, 5 steps): 28 s (14 atoms, 243 k-points) and 70 s (28 atoms, 128 k-points) on 16 vCPUs (Intel Xeon).", "r²SCAN single point with band energies (14 atoms, 576 k-points, bands at 246 k-points, spin-polarised): 78 s on 16 vCPUs (Intel Xeon).", "r²SCAN single point with density of states (14 atoms, 5×5×5 k-mesh, 10×10×10 k-mesh for the density of states, spin-polarised): 35 s on 16 vCPUs (Intel Xeon).", "r²SCAN+SOC single point with density of states (14 atoms, 5×5×5 k-mesh, 10×10×10 k-mesh for the density of states): 2.1 min on 16 vCPUs (Intel Xeon).", "Together these used 5.6 vCPU-hours."]}}